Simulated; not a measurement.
{"material": "amorphous SiO₂/largely crystalline HfO₂ with an oxide layer of 75% Ba and 25% Ga", "family": "dipole layers between amorphous silica and largely crystalline hafnia", "design": {"dopant": "Ba", "codopant": "Ga", "share": 25}, "added_cations_1e14_per_cm2": {"Ba": 5.44, "Ga": 1.81}, "method": "Learned potentials made this structure. NEP89 quenched the two films, and PET-MAD relaxed them, and then, with every mass set to 25 u, melted the middle of the stack at 5000 K, held it at 3200 K for 4.5 ps, cooled it to 1400 K in 9 ps and then to 100 K, and relaxed it. r²SCAN at 500 eV (PAW, Γ point, dipole correction) then relaxed it for up to 12 steps, towards 0.12 eV/Å. Atoms tagged 0 stayed where the potentials put them, and those tagged 2 moved as one body. The undoped stacks' and crystalline oxides' values were calculated beforehand in the DFT code, with the same PAW files. A threshold shift is the vacuum step of a blank, which is the same stack with a layer of HfO₂, less this stack's.", "check_against_measurements": "This method missed its check: for six elements, differences between mean shifts were 0.32 V off, where 0.25 was allowed and predicting no change gives 0.44. That supports a large change's direction, and not its size. The other quantities are unchecked. No measured shift was compared for Ba. No measured shift was compared for Ga.", "limits": "There is no silicon channel, gate metal or fixed charge, and the layer was put at the interface by hand. The potentials have no explicit long-range electrostatics. PET-MAD's energies favour large dipoles more than r²SCAN's do, so it probably exaggerates differences between layers. The slab's free faces can set its gap. The melt's height is fixed by an assumed volume for each oxide, which the added thickness mostly repeats.", "note": "This is one small glass. Its step scatters from glass to glass by 0.6 to 1.2 V, depending on the layer, so only the mean of many is a prediction. A state's shares are as the DFT code divides it among the atoms, and another division would give other shares.", "zero_of_the_shifts": "The blank only adds HfO₂ to HfO₂, which should shift nothing, yet its vacuum step lies 0.26 ± 0.05 V from that of the stack with no layer, for an unknown cause. So the zero of these shifts is unsure by about that much, and those from the blank were mostly more negative than the measured ones.", "threshold_shift_of_all_cells_V": {"mean": -0.986, "standard_error": 0.088, "cells": 128, "mean_from_the_stack_with_no_layer": -0.721}, "r2SCAN": {"vacuum_step_hafnia_less_silica_eV": -0.65, "slab_gap_eV": 4.307, "highest_filled_state_shares": {"Si": 0.02, "O": 0.95, "Hf": 0.02, "Ga": 0.0, "Ba": 0.01}, "lowest_empty_state_shares": {"Si": 0.0, "O": 0.41, "Hf": 0.58, "Ga": 0.0, "Ba": 0.0}, "threshold_shift_V": -0.83, "largest_force_left_eV_per_angstrom": 0.113, "dopants": {"Ba": {"effective_coordination_number": 4.97, "oxygen_bond_angstrom": 2.686, "share_of_its_oxygens_on_Si": 0.63, "share_of_its_oxygens_on_Hf": 0.37}, "Ga": {"effective_coordination_number": 3.93, "oxygen_bond_angstrom": 1.844, "share_of_its_oxygens_on_Si": 0.38, "share_of_its_oxygens_on_Hf": 0.5}}, "Si_O_Si_bridges": 41, "oxygens_on_one_Si": 15, "O_O_bonds": 0}, "structure_from_the_learned_potentials": {"cell_angstrom": [10.5, 10.5, 29.0], "elements": "Si O Si O O O O O O Si O O Si O O O Si O O O Si O O O Si O O O O O Si O Si Si Si Si Si Si O O O O O Si Si O O O Si O O Si O Si Si O O Si O Si O O O O Si O O O O O Si O O Hf O O O O O O O O Hf Hf O Hf O O Hf O O O O O O O O O Hf Hf Hf Hf Hf Hf Hf O Hf O O O O O Hf Hf Hf Hf O O O Hf O O O Hf O O O Hf O O O O O Hf Hf O O O O Hf O Hf O O Ga Ga Ba O O Ba O O O Ba O O Ba Ba O O Ba", "tags": "00101001100001000111111100000101000011100011011011010110011001000110111021122122111211212121211222121211122111121121221122221122221212211212122111111111111111111", "positions_angstrom": [[4.132, 8.754, 5.744], [2.688, 8.373, 5.042], [9.487, 8.494, 12.308], [7.721, 10.191, 6.106], [10.479, 7.494, 11.465], [3.812, 10.216, 6.352], [1.936, 1.716, 5.863], [4.051, 3.077, 10.071], [6.844, 0.493, 14.331], [5.612, 3.394, 6.456], [0.353, 2.418, 7.952], [10.269, 0.332, 6.459], [8.254, 7.881, 8.28], [9.473, 10.028, 11.828], [8.756, 3.938, 7.715], [3.432, 5.638, 8.162], [9.342, 2.672, 8.546], [2.778, 0.729, 10.726], [5.66, 7.142, 11.026], [9.234, 2.794, 10.132], [4.296, 7.972, 11.162], [7.241, 1.599, 16.637], [6.805, 3.147, 10.573], [1.376, 6.202, 9.697], [0.407, 1.832, 6.414], [3.043, 1.366, 8.132], [9.001, 9.326, 8.262], [4.945, 4.82, 6.033], [0.233, 7.231, 5.364], [1.399, 5.252, 12.17], [9.237, 6.753, 5.802], [3.43, 7.823, 9.794], [8.638, 3.799, 6.088], [2.546, 6.866, 8.787], [3.883, 5.871, 6.608], [1.753, 7.31, 5.89], [0.473, 5.994, 11.051], [8.426, 3.973, 11.175], [5.303, 1.163, 9.533], [9.83, 2.774, 5.587], [2.514, 5.866, 5.712], [5.71, 3.415, 8.06], [2.363, 9.653, 12.922], [3.469, 0.113, 12.138], [7.04, 8.724, 5.886], [5.865, 7.303, 16.81], [3.564, 7.4, 12.51], [8.46, 1.379, 8.068], [5.641, 2.819, 9.55], [0.799, 9.004, 16.116], [4.424, 7.41, 6.632], [7.271, 6.863, 11.122], [5.634, 8.903, 5.082], [6.632, 6.282, 15.721], [2.801, 8.241, 13.736], [9.16, 6.843, 7.425], [8.917, 5.226, 5.375], [3.666, 1.513, 9.61], [7.911, 7.245, 9.686], [3.354, 1.25, 6.564], [6.888, 8.104, 7.408], [9.693, 5.048, 10.815], [7.098, 3.296, 5.791], [4.581, 2.198, 6.052], [8.854, 0.055, 7.218], [3.992, 1.315, 13.002], [5.959, 9.86, 16.723], [1.863, 7.658, 7.509], [7.922, 7.926, 12.147], [7.373, 5.302, 11.498], [7.145, 0.146, 15.844], [8.114, 7.74, 5.14], [9.216, 1.564, 23.903], [6.998, 8.482, 18.544], [0.181, 5.06, 19.597], [6.407, 1.562, 23.954], [9.217, 5.066, 23.901], [7.987, 8.416, 20.305], [1.477, 3.313, 22.142], [3.973, 8.562, 23.904], [5.752, 6.342, 19.378], [8.179, 6.824, 18.306], [1.253, 8.742, 18.129], [0.012, 10.311, 23.53], [8.074, 1.657, 20.343], [3.938, 3.102, 19.61], [3.968, 1.569, 23.899], [5.18, 1.156, 19.276], [7.845, 1.564, 22.431], [0.214, 1.474, 15.178], [4.008, 6.812, 21.945], [0.082, 10.432, 18.032], [9.223, 8.565, 23.904], [3.063, 7.299, 17.889], [2.757, 8.571, 20.278], [3.964, 5.066, 23.905], [6.406, 5.062, 23.955], [4.002, 3.32, 21.945], [7.059, 5.055, 18.602], [5.262, 6.813, 23.53], [10.024, 7.389, 15.527], [2.596, 5.064, 22.428], [6.986, 1.77, 18.627], [9.59, 6.798, 19.748], [3.944, 6.891, 19.777], [6.728, 3.313, 22.141], [0.014, 6.813, 23.526], [0.077, 8.628, 19.848], [7.841, 10.333, 18.638], [5.093, 8.785, 19.101], [0.01, 5.44, 15.161], [9.254, 3.312, 21.947], [9.635, 3.379, 19.942], [4.326, 8.638, 16.829], [7.844, 5.064, 22.43], [3.786, 10.338, 19.758], [9.256, 10.312, 21.946], [1.158, 5.064, 23.952], [5.81, 5.895, 14.424], [9.534, 10.496, 19.816], [1.157, 1.562, 23.958], [6.414, 8.565, 23.956], [6.731, 10.312, 22.138], [5.257, 3.314, 23.528], [8.194, 5.095, 20.336], [5.862, 3.52, 19.103], [6.732, 6.814, 22.144], [5.264, 10.312, 23.529], [1.481, 10.314, 22.142], [4.007, 10.31, 21.947], [9.883, 8.369, 13.843], [9.257, 6.815, 21.944], [6.875, 4.908, 16.607], [2.6, 8.564, 22.43], [2.593, 1.564, 22.431], [2.825, 1.523, 20.33], [3.156, 5.042, 20.063], [1.483, 6.815, 22.136], [0.091, 1.685, 19.93], [0.008, 3.312, 23.53], [3.746, 8.765, 14.952], [7.849, 8.564, 22.431], [1.164, 8.562, 23.953], [3.036, 9.983, 17.834], [10.218, 0.051, 16.168], [1.457, 5.344, 13.999], [8.56, 3.428, 15.189], [3.177, 3.029, 17.866], [4.593, 9.55, 11.512], [7.024, 0.515, 11.941], [2.628, 4.108, 14.597], [0.157, 7.102, 17.707], [8.43, 3.363, 18.319], [4.575, 4.578, 12.809], [8.63, 3.157, 12.566], [8.115, 6.898, 15.488], [1.72, 5.007, 17.364], [0.278, 1.57, 12.359], [8.537, 9.792, 16.059], [1.774, 7.178, 14.359], [2.924, 1.71, 15.6]]}, "structure_after_r2SCAN": {"cell_angstrom": [10.5, 10.5, 29.0], "elements": "Si O Si O O O O O O Si O O Si O O O Si O O O Si O O O Si O O O O O Si O Si Si Si Si Si Si O O O O O Si Si O O O Si O O Si O Si Si O O Si O Si O O O O Si O O O O O Si O O Hf O O O O O O O O Hf Hf O Hf O O Hf O O O O O O O O O Hf Hf Hf Hf Hf Hf Hf O Hf O O O O O Hf Hf Hf Hf O O O Hf O O O Hf O O O Hf O O O O O Hf Hf O O O O Hf O Hf O O Ga Ga Ba O O Ba O O O Ba O O Ba Ba O O Ba", "tags": "00101001100001000111111100000101000011100011011011010110011001000110111021122122111211212121211222121211122111121121221122221122221212211212122111111111111111111", "positions_angstrom": [[4.132, 8.754, 5.744], [2.688, 8.373, 5.042], [9.534, 8.607, 12.164], [7.721, 10.191, 6.106], [10.406, 7.523, 11.297], [3.812, 10.216, 6.352], [1.936, 1.716, 5.863], [4.032, 3.15, 10.042], [7.152, 0.636, 14.062], [5.612, 3.394, 6.456], [0.353, 2.418, 7.952], [10.269, 0.332, 6.459], [8.254, 7.881, 8.28], [9.516, 10.099, 11.58], [8.756, 3.938, 7.715], [3.432, 5.638, 8.162], [9.342, 2.672, 8.546], [2.775, 0.808, 10.707], [5.669, 7.198, 11.006], [9.186, 2.772, 10.122], [4.302, 8.031, 11.101], [7.597, 1.845, 16.335], [6.789, 3.309, 10.544], [1.392, 6.184, 9.669], [0.407, 1.832, 6.414], [3.043, 1.366, 8.132], [9.001, 9.326, 8.262], [4.945, 4.82, 6.033], [0.233, 7.231, 5.364], [1.204, 5.254, 12.118], [9.237, 6.753, 5.802], [3.452, 7.848, 9.732], [8.638, 3.799, 6.088], [2.546, 6.866, 8.787], [3.883, 5.871, 6.608], [1.753, 7.31, 5.89], [0.387, 6.015, 10.942], [8.415, 4.055, 11.117], [5.303, 1.239, 9.549], [9.83, 2.774, 5.587], [2.514, 5.866, 5.712], [5.71, 3.415, 8.06], [2.37, 9.738, 12.83], [3.505, 0.18, 12.087], [7.04, 8.724, 5.886], [6.209, 7.678, 16.49], [3.522, 7.455, 12.408], [8.46, 1.379, 8.068], [5.624, 2.895, 9.56], [1.048, 9.269, 15.831], [4.424, 7.41, 6.632], [7.282, 6.958, 11.15], [5.634, 8.903, 5.082], [6.828, 6.577, 15.392], [2.853, 8.357, 13.642], [9.16, 6.843, 7.425], [8.917, 5.226, 5.375], [3.662, 1.58, 9.599], [7.89, 7.281, 9.687], [3.354, 1.25, 6.564], [6.888, 8.104, 7.408], [9.625, 5.09, 10.557], [7.098, 3.296, 5.791], [4.581, 2.198, 6.052], [8.854, 0.055, 7.218], [4.073, 1.364, 12.943], [6.175, 10.227, 16.468], [1.863, 7.658, 7.509], [7.941, 8.071, 12.114], [7.425, 5.411, 11.555], [7.411, 0.382, 15.591], [8.114, 7.74, 5.14], [9.567, 1.913, 23.572], [7.324, 8.81, 18.196], [0.507, 5.398, 19.303], [6.758, 1.911, 23.622], [9.568, 5.416, 23.569], [8.315, 8.708, 19.962], [1.828, 3.662, 21.81], [4.323, 8.912, 23.573], [6.111, 6.727, 19.04], [8.526, 7.159, 17.908], [1.568, 9.068, 17.848], [0.362, 10.66, 23.198], [8.408, 2.035, 20.012], [4.286, 3.43, 19.309], [4.318, 1.918, 23.568], [5.511, 1.511, 18.978], [8.195, 1.913, 22.099], [0.336, 1.677, 14.891], [4.359, 7.161, 21.613], [0.385, 10.762, 17.716], [9.573, 8.914, 23.572], [3.383, 7.625, 17.609], [3.084, 8.919, 19.956], [4.315, 5.416, 23.573], [6.757, 5.411, 23.623], [4.352, 3.669, 21.613], [7.364, 5.404, 18.253], [5.612, 7.162, 23.198], [10.24, 7.583, 15.36], [2.946, 5.413, 22.097], [7.307, 2.116, 18.314], [9.902, 7.139, 19.42], [4.298, 7.244, 19.475], [7.078, 3.663, 21.809], [0.364, 7.162, 23.194], [0.398, 8.983, 19.545], [8.138, 10.679, 18.383], [5.41, 9.122, 18.783], [0.202, 5.599, 15.135], [9.604, 3.661, 21.615], [9.944, 3.735, 19.602], [4.617, 8.943, 16.556], [8.194, 5.413, 22.098], [4.122, 10.685, 19.439], [9.607, 10.661, 21.614], [1.508, 5.413, 23.62], [5.882, 6.315, 14.15], [9.86, 10.857, 19.495], [1.507, 1.911, 23.626], [6.764, 8.914, 23.624], [7.081, 10.661, 21.806], [5.607, 3.663, 23.196], [8.512, 5.452, 19.993], [6.196, 3.871, 18.79], [7.083, 7.164, 21.812], [5.615, 10.661, 23.197], [1.831, 10.663, 21.81], [4.357, 10.659, 21.616], [10.086, 8.568, 13.656], [9.607, 7.164, 21.612], [6.968, 5.196, 16.287], [2.95, 8.914, 22.099], [2.944, 1.913, 22.099], [3.155, 1.858, 20.009], [3.519, 5.386, 19.73], [1.834, 7.164, 21.804], [0.412, 2.049, 19.583], [0.358, 3.661, 23.199], [3.913, 8.909, 14.727], [8.199, 8.913, 22.1], [1.514, 8.911, 23.622], [3.328, 10.323, 17.529], [10.399, 0.248, 15.888], [1.554, 5.454, 13.879], [8.837, 3.741, 15.032], [3.505, 3.329, 17.581], [4.603, 9.608, 11.432], [7.11, 0.545, 11.698], [2.811, 4.299, 14.43], [0.493, 7.409, 17.464], [8.734, 3.724, 17.958], [4.76, 4.707, 12.735], [8.682, 3.283, 12.504], [8.356, 7.016, 15.09], [2.128, 5.35, 17.1], [0.297, 1.65, 12.256], [8.727, 9.912, 15.905], [1.856, 7.29, 14.311], [3.014, 1.881, 15.467]]}, "run_times": ["melt and quench of 2 cells with the learned potential PET-MAD, 64 runs (161 atoms): 2,061 to 5,702 s each on 4 vCPUs (AMD EPYC, Intel Xeon).", "r²SCAN relaxation, 128 runs (161 atoms): 118 to 1,322 s each on 16 vCPUs (AMD EPYC, Intel Xeon).", "HSE06 single point, 4 runs (161 atoms): 533 to 965 s each on 16 vCPUs (AMD EPYC, Intel Xeon)."]}